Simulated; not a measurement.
{"material": "Sc(0001) on NbB(010) (CrB structure)", "family": "metal films on borides", "design": {"metal": "Sc(0001)", "substrate": "NbB(010)"}, "interface": "Sc(0001) on NbB(010) (CrB structure)", "metal_structure": "hcp", "model": "A clean film on a clean face, at 0 K. It is strained to a common cell with at least six of its atoms to a layer, and never to a smaller one or a multiple of that, even where the two lattices match, so it usually meets the face at many different sites. The work of adhesion is the work to part them, or twice the metal's surface energy if that is less. The contact angle follows from it by the Young–Dupré equation.", "method": "r²SCAN+rVV10 with PAW at 450 eV, in the DFT code. The learned potential PET-MAD searched for the face's reconstruction and the film's placing, and DFT relaxed the lowest that it found, with the ceramic's lower half held and the film's outer layers rigid. There is no dipole correction. Each material's crystal and surface energy, and an insulator's band edges, were calculated once beforehand, and aren't among this design's timed runs.", "check_against_measurements": {"summary": "The work of adhesion was compared with published wetting, mostly read at second hand (Samsonov 1973, Passerone 2006 and 2007, and others). Nearly all is of liquid drops, whose works were divided by 0.78, the median ratio of the liquids' measured tensions to the calculated surface energies. On 18 pairs, changes were 1.21 J/m² off, against 1.36 for predicting none. All 18 were calculated to wet fully, though 13 were measured at over 90°, perhaps on oxidised faces. Each value is then twice the metal's surface energy, whatever the substrate. With one disputed pair, Cu on TiB₂, the method is no better than predicting no change. The height is unchecked. Those pairs are all on TiB₂, ZrB₂ and HfB₂, so the other borides are unchecked, as are films of Sb, Bi and compounds.", "properties": {"work of adhesion": {"bar": "missed, with an error in a change of 1.21 J/m² where at most 0.45 was allowed, and 55% of signs right where 80% were needed", "least_change_taken_as_resolved": "1.3 J/m²"}}}, "caution": "Some of these results are doubtful; see the notes after them.", "work_of_adhesion_J_per_m2": 3.0, "work_to_part_J_per_m2": 3.92, "work_to_part_before_sides_relax_J_per_m2": 4.81, "work_to_part_by_PET_MAD_J_per_m2": 3.55, "given_back_as_sides_relax_J_per_m2": {"film": 0.85, "ceramic": 0.04}, "contact_angle_degrees": 0, "metal_surface_energy_J_per_m2": 1.5, "ceramic_surface_energy_mean_of_both_faces_J_per_m2": 3.72, "first_layer_above_highest_ceramic_atom_angstrom": 2.05, "first_layer_to_nearest_ceramic_atom": {"Sc–Nb": {"least_angstrom": 2.81, "mean_angstrom": 2.97, "film_atoms": 12, "film_atoms_near_the_least": 12, "near_means_within_angstrom": 0.35}, "Sc–B": {"least_angstrom": 2.79, "mean_angstrom": 2.95, "film_atoms": 12, "film_atoms_near_the_least": 11, "near_means_within_angstrom": 0.35}}, "in_the_top_angstrom_of_a_cell_of_the_bare_face": "1 Nb and 1 B", "area_angstrom2": 114.6, "film_principal_strains": [0.0287, -0.027], "angle_as_laid_between_film_shortest_in_plane_bond_and_face_shortest_repeat_degrees": 19.1, "k_mesh": [3, 2, 1], "crystals": ["NbB is indexed in Cmcm, with a = 3.293 Å, b = 8.729 Å, c = 3.163 Å, as DFT relaxed it. It started from the Crystallography Open Database's entry 1511254, which PET-MAD relaxed first."], "structure_relaxed_by_PET_MAD": {"cell_angstrom": [[3.293, -9.489, 0.0], [9.879, 6.326, 0.0], [0.0, 0.0, 28.04]], "elements": ["Nb", "Nb", "Nb", "Nb", "Nb", "Nb", "Nb", "Nb", "Nb", "Nb", "Nb", "B", "B", "B", "B", "B", "B", "B", "B", "B", "B", "B", "B", "B", "B", "B", "B", "B", "B", "B", "B", "B", "B", "Nb", "Nb", "Nb", "Nb", "Nb", "Nb", "Nb", "Nb", "Nb", "Nb", "Nb", "Nb", "Nb", "Nb", "Nb", "Nb", "Nb", "Nb", "Nb", "Nb", "Nb", "Nb", "B", "B", "B", "B", "B", "B", "B", "B", "B", "B", "B", "B", "B", "B", "B", "B", "B", "B", "B", "B", "B", "B", "Nb", "Nb", "Nb", "Nb", "Nb", "Nb", "Nb", "Nb", "Nb", "Nb", "Nb", "Sc", "Sc", "Sc", "Sc", "Sc", "Sc", "Sc", "Sc", "Sc", "Sc", "Sc", "Sc", "Sc", "Sc", "Sc", "Sc", "Sc", "Sc", "Sc", "Sc", "Sc", "Sc", "Sc", "Sc", "Sc", "Sc", "Sc", "Sc", "Sc", "Sc", "Sc", "Sc", "Sc", "Sc", "Sc", "Sc", "Sc", "Sc", "Sc", "Sc", "Sc", "Sc", "Sc", "Sc", "Sc", "Sc", "Sc", "Sc"], "positions_angstrom": [[6.586, -3.955, 5.5], [3.293, -3.955, 5.5], [9.879, -0.792, 5.5], [6.586, -0.792, 5.5], [3.293, -0.792, 5.5], [9.879, 2.371, 5.5], [6.586, 2.371, 5.5], [6.586, -7.118, 5.5], [3.293, -7.118, 5.5], [9.879, 5.534, 5.5], [9.879, -3.955, 5.5], [4.94, -5.536, 6.255], [11.526, 0.79, 6.255], [8.233, -2.373, 6.255], [4.94, -2.373, 6.255], [1.646, -2.373, 6.255], [8.233, 0.79, 6.255], [4.94, 0.79, 6.255], [1.646, 0.79, 6.255], [11.526, -2.373, 6.255], [8.233, 3.953, 6.255], [8.233, -5.536, 6.255], [4.94, -3.954, 7.205], [1.647, -3.954, 7.205], [8.233, -0.791, 7.205], [4.94, -0.791, 7.205], [1.647, -0.791, 7.205], [8.233, 2.372, 7.205], [4.94, 2.372, 7.205], [4.94, -7.117, 7.205], [11.526, -0.791, 7.205], [11.526, -3.954, 7.205], [8.233, -3.954, 7.205], [6.586, -5.535, 7.985], [3.293, -5.535, 7.985], [9.879, -2.372, 7.985], [6.586, -2.372, 7.985], [3.293, -2.372, 7.985], [9.879, 0.791, 7.985], [6.586, 0.791, 7.985], [3.293, 0.791, 7.985], [3.293, -8.698, 7.985], [9.879, 3.954, 7.985], [6.586, 3.954, 7.985], [4.94, -3.953, 9.836], [1.653, -3.954, 9.823], [8.229, -0.794, 9.82], [4.938, -0.793, 9.821], [1.654, -0.788, 9.825], [8.23, 2.372, 9.812], [4.934, 2.376, 9.827], [4.942, -7.106, 9.837], [11.532, -0.783, 9.828], [11.531, -3.948, 9.815], [8.228, -3.953, 9.825], [6.579, -5.532, 10.616], [3.298, -5.531, 10.618], [9.883, -2.371, 10.575], [6.574, -2.376, 10.608], [3.307, -2.374, 10.608], [9.874, 0.792, 10.577], [6.58, 0.787, 10.579], [3.295, 0.792, 10.596], [3.301, -8.692, 10.59], [9.88, 3.955, 10.572], [6.589, 3.956, 10.572], [6.592, -3.955, 11.602], [3.286, -3.954, 11.595], [9.878, -0.786, 11.582], [6.575, -0.803, 11.592], [3.304, -0.798, 11.599], [9.87, 2.369, 11.574], [6.584, 2.369, 11.58], [6.583, -7.108, 11.609], [3.299, -7.107, 11.608], [9.883, 5.54, 11.584], [9.889, -3.953, 11.578], [4.935, -5.512, 12.471], [11.508, 0.79, 12.371], [8.255, -2.368, 12.364], [4.94, -2.408, 12.435], [1.634, -2.368, 12.356], [8.225, 0.788, 12.366], [4.944, 0.785, 12.378], [1.651, 0.793, 12.374], [11.532, -2.368, 12.36], [8.237, 3.955, 12.35], [8.255, -5.535, 12.358], [10.052, -3.945, 14.385], [9.852, -7.132, 14.36], [13.266, -4.012, 14.382], [16.546, -3.932, 14.377], [16.497, -0.82, 14.414], [13.085, -10.268, 14.37], [12.987, -7.147, 14.37], [15.995, -6.96, 14.449], [19.752, -3.909, 14.351], [16.35, -10.367, 14.406], [18.071, -8.139, 15.513], [20.182, -6.99, 14.403], [10.068, -5.838, 17.37], [11.168, -8.982, 17.169], [13.254, -6.601, 17.451], [15.41, -4.308, 17.365], [17.78, -2.023, 17.211], [12.147, -12.109, 17.218], [14.477, -9.733, 17.277], [16.402, -7.404, 17.65], [18.681, -5.262, 17.162], [12.13, -3.396, 17.355], [14.478, -1.159, 17.374], [20.124, -8.353, 17.473], [10.344, -3.97, 19.948], [11.441, -7.133, 19.948], [13.636, -4.761, 19.948], [15.832, -2.389, 19.948], [18.027, -0.016, 19.948], [12.539, -10.296, 19.948], [14.734, -7.924, 19.948], [16.93, -5.552, 19.948], [19.125, -3.179, 19.948], [15.832, -11.087, 19.948], [18.027, -8.714, 19.948], [20.223, -6.342, 19.948], [9.978, -5.815, 22.54], [11.075, -8.978, 22.54], [13.271, -6.606, 22.54], [15.466, -4.234, 22.54], [17.661, -1.861, 22.54], [12.173, -12.141, 22.54], [14.368, -9.769, 22.54], [16.564, -7.397, 22.54], [18.759, -5.024, 22.54], [12.173, -3.443, 22.54], [14.368, -1.071, 22.54], [19.857, -8.187, 22.54]]}, "structure_relaxed_by_DFT": {"cell_angstrom": [[3.293, -9.489, 0.0], [9.879, 6.326, 0.0], [0.0, 0.0, 28.04]], "elements": ["Nb", "Nb", "Nb", "Nb", "Nb", "Nb", "Nb", "Nb", "Nb", "Nb", "Nb", "B", "B", "B", "B", "B", "B", "B", "B", "B", "B", "B", "B", "B", "B", "B", "B", "B", "B", "B", "B", "B", "B", "Nb", "Nb", "Nb", "Nb", "Nb", "Nb", "Nb", "Nb", "Nb", "Nb", "Nb", "Nb", "Nb", "Nb", "Nb", "Nb", "Nb", "Nb", "Nb", "Nb", "Nb", "Nb", "B", "B", "B", "B", "B", "B", "B", "B", "B", "B", "B", "B", "B", "B", "B", "B", "B", "B", "B", "B", "B", "B", "Nb", "Nb", "Nb", "Nb", "Nb", "Nb", "Nb", "Nb", "Nb", "Nb", "Nb", "Sc", "Sc", "Sc", "Sc", "Sc", "Sc", "Sc", "Sc", "Sc", "Sc", "Sc", "Sc", "Sc", "Sc", "Sc", "Sc", "Sc", "Sc", "Sc", "Sc", "Sc", "Sc", "Sc", "Sc", "Sc", "Sc", "Sc", "Sc", "Sc", "Sc", "Sc", "Sc", "Sc", "Sc", "Sc", "Sc", "Sc", "Sc", "Sc", "Sc", "Sc", "Sc", "Sc", "Sc", "Sc", "Sc", "Sc", "Sc"], "positions_angstrom": [[6.586, -3.955, 5.5], [3.293, -3.955, 5.5], [9.879, -0.792, 5.5], [6.586, -0.792, 5.5], [3.293, -0.792, 5.5], [9.879, 2.371, 5.5], [6.586, 2.371, 5.5], [6.586, -7.118, 5.5], [3.293, -7.118, 5.5], [9.879, 5.534, 5.5], [9.879, -3.955, 5.5], [4.94, -5.536, 6.255], [11.526, 0.79, 6.255], [8.233, -2.373, 6.255], [4.94, -2.373, 6.255], [1.646, -2.373, 6.255], [8.233, 0.79, 6.255], [4.94, 0.79, 6.255], [1.646, 0.79, 6.255], [11.526, -2.373, 6.255], [8.233, 3.953, 6.255], [8.233, -5.536, 6.255], [4.94, -3.954, 7.205], [1.647, -3.954, 7.205], [8.233, -0.791, 7.205], [4.94, -0.791, 7.205], [1.647, -0.791, 7.205], [8.233, 2.372, 7.205], [4.94, 2.372, 7.205], [4.94, -7.117, 7.205], [11.526, -0.791, 7.205], [11.526, -3.954, 7.205], [8.233, -3.954, 7.205], [6.586, -5.535, 7.985], [3.293, -5.535, 7.985], [9.879, -2.372, 7.985], [6.586, -2.372, 7.985], [3.293, -2.372, 7.985], [9.879, 0.791, 7.985], [6.586, 0.791, 7.985], [3.293, 0.791, 7.985], [3.293, -8.698, 7.985], [9.879, 3.954, 7.985], [6.586, 3.954, 7.985], [4.94, -3.955, 9.88], [1.652, -3.956, 9.858], [8.23, -0.794, 9.855], [4.937, -0.795, 9.861], [1.653, -0.79, 9.858], [8.228, 2.369, 9.846], [4.931, 2.375, 9.862], [4.94, -7.109, 9.881], [11.532, -0.787, 9.861], [11.533, -3.953, 9.848], [8.23, -3.954, 9.861], [6.58, -5.533, 10.652], [3.293, -5.535, 10.649], [9.887, -2.373, 10.598], [6.577, -2.372, 10.632], [3.304, -2.373, 10.633], [9.874, 0.791, 10.6], [6.579, 0.79, 10.603], [3.293, 0.791, 10.625], [3.3, -8.699, 10.619], [9.879, 3.951, 10.594], [6.592, 3.955, 10.599], [6.593, -3.957, 11.615], [3.286, -3.96, 11.612], [9.882, -0.786, 11.592], [6.576, -0.798, 11.602], [3.301, -0.798, 11.61], [9.873, 2.367, 11.578], [6.585, 2.372, 11.59], [6.586, -7.11, 11.63], [3.294, -7.112, 11.624], [9.883, 5.535, 11.594], [9.89, -3.954, 11.586], [4.934, -5.521, 12.456], [11.503, 0.784, 12.376], [8.258, -2.358, 12.354], [4.942, -2.404, 12.43], [1.631, -2.362, 12.353], [8.224, 0.791, 12.357], [4.941, 0.787, 12.373], [1.648, 0.788, 12.378], [11.531, -2.378, 12.362], [8.236, 3.953, 12.347], [8.261, -5.537, 12.363], [10.043, -3.95, 14.409], [9.883, -7.134, 14.394], [13.268, -4.032, 14.415], [16.531, -3.958, 14.404], [16.553, -0.858, 14.426], [13.064, -10.264, 14.399], [13.023, -7.157, 14.398], [16.023, -6.982, 14.464], [19.758, -3.884, 14.403], [16.319, -10.384, 14.441], [18.108, -8.254, 15.506], [20.177, -6.949, 14.425], [10.086, -5.856, 17.372], [11.192, -8.98, 17.142], [13.262, -6.577, 17.479], [15.423, -4.316, 17.367], [17.82, -2.047, 17.184], [12.1, -12.051, 17.163], [14.53, -9.682, 17.226], [16.444, -7.404, 17.638], [18.666, -5.29, 17.123], [12.093, -3.367, 17.341], [14.53, -1.213, 17.354], [20.156, -8.373, 17.471], [10.335, -3.958, 19.962], [11.432, -7.121, 19.962], [13.628, -4.749, 19.962], [15.823, -2.377, 19.962], [18.018, -0.005, 19.962], [12.53, -10.284, 19.962], [14.725, -7.912, 19.962], [16.921, -5.54, 19.962], [19.116, -3.168, 19.962], [15.823, -11.075, 19.962], [18.018, -8.703, 19.962], [20.214, -6.33, 19.962], [9.969, -5.803, 22.554], [11.066, -8.966, 22.554], [13.262, -6.594, 22.554], [15.457, -4.222, 22.554], [17.652, -1.85, 22.554], [12.164, -12.129, 22.554], [14.36, -9.757, 22.554], [16.555, -7.385, 22.554], [18.75, -5.013, 22.554], [12.164, -3.431, 22.554], [14.36, -1.059, 22.554], [19.848, -8.176, 22.554]]}, "work_of_adhesion_is_capped": "The calculated work to part is larger than the metal's own work of cohesion, so the work of adhesion is the latter. The work to part is the interface's, and a margin of under about 0.1 J/m² doesn't settle which would break first.", "notes_on_the_results": {"warnings": ["The first layer's atoms have moved sideways against one another by 1.2 Å in rms, so that layer has turned or rearranged under the rest of the film, and the results are for that structure. In PET-MAD this placing takes 3.55 J/m² to part, against a median of 3.55 for all 16."]}, "run_times": ["search of a film's placings with PET-MAD (136 atoms): 142 s on 16 vCPUs (AMD EPYC).", "r²SCAN+rVV10 relaxation of a slab, 6 runs (48 to 136 atoms): 20 to 1,177 s each on 16 vCPUs (AMD EPYC, Intel Xeon)."]}